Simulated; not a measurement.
{"formula": "V2PdPt3", "space_group": "Pmm2", "property": "orbital make-up of the electronic states", "method": {"name": "r²SCAN, with Löwdin's projections of the states", "program": "our DFT code", "known_error": "In our tests on 61 crystals, our DFT code and VASP agreed within 0.05 eV on a centre and 1 point on a share nine times in ten, but another choice of orbitals often changes a share by 10 to 60% of itself, and typically moves a centre by 0.1 eV, or by 0.3 for an early metal's d and 0.7 for a metal's p."}, "notes": ["Our DFT code projects the states on free atoms' orbitals, made orthogonal by Löwdin's method, and our own script averages over energy, so counts and shares are approximate.", "A shell's centre is the mean energy of the middle 80% of its filled states, over all its element's atoms, and its marks are the means around their 10% and 90% points. Its count includes its share of the bonds, so a formally empty shell has one too.", "Energies are from the Fermi level, and states are counted down to −12 eV, or −17 for V 3d. A shell may have gaps between its marks, so its centre is a mean and needn't be a level. Weight in a distant band can pull a mark far out, and the centre too.", "Densities of states are of both spins, and are converged to about 5%, except beside narrow peaks and in dips. Those at the Fermi level are averaged over about 0.1 eV, so beside a steep edge they take in its tail.", "The rest of the states lies in shells that aren't named, such as most elements' outer s, or in no orbital, as between the atoms. Most metals' empty p shells aren't projected on, so their neighbours' counts and shares take in part of that weight.", "These states are calculated without spin–orbit coupling, which would split Pt 5d.", "The remaining notes are on the crystal's structure and ground state.", "r²SCAN can give a metal moments that are too large, or that the real one lacks, and can choose the wrong order."], "structure": {"cell": {"a": 2.731, "b": 3.822, "c": 8.335}, "sites": [["V", "1a", 0, 0, 0], ["V", "1d", 0.5, 0.5, 0.4995], ["Pd", "1a", 0, 0, 0.6648], ["Pt", "1a", 0, 0, 0.3422], ["Pt", "1d", 0.5, 0.5, 0.1624], ["Pt", "1d", 0.5, 0.5, 0.836]], "relaxed_in": "r²SCAN", "starting_structure": "a calculated one from the Open Quantum Materials Database"}, "values": {"filled_shells": {"V 3d": {"electrons_per_atom": 3.8, "centre_eV": -1.96, "lower_mark_eV": -5.2, "upper_mark_eV": -0.3}, "Pd 4d": {"electrons_per_atom": 9.2, "centre_eV": -3.39, "lower_mark_eV": -5.5, "upper_mark_eV": -1.2}, "Pt 5d": {"electrons_per_atom": 8.9, "centre_eV": -3.77, "lower_mark_eV": -6.0, "upper_mark_eV": -1.3}}, "states_at_the_fermi_level_per_eV_per_atom": 0.53, "mean_states_per_eV_per_atom_in_ranges_from_the_fermi_level": {"−1.5 to 0 eV": 1.11, "−0.3 to 0 eV": 0.7, "0 to 0.3 eV": 0.55, "0 to 1.5 eV": 0.85}, "shares_at_the_fermi_level_percent": {"V 3d": 54, "Pt 5d": 23, "Pd 4d": 8, "the rest": 15}, "states_at_the_fermi_level_per_eV_per_atom_of_its_element": {"V 3d": 0.86, "Pd 4d": 0.24, "Pt 5d": 0.25}}, "ground_state": {"method": "r²SCAN", "program": "our DFT code", "energy_above_hull_meV_per_atom": 5, "magnetic_order": "antiferromagnetic"}, "notes_on_the_results": {"notes": ["Within 1.5 eV of the Fermi level the density of states, per eV and atom and averaged over about 0.1 eV, is highest (1.74) at −1.35 eV. Within 1.5 eV of the Fermi level it is lowest (0.53) at the Fermi level."]}, "run_times": {"this_property": ["Our DFT code, r²SCAN single point with density of states (12 atoms, 320 k-points, 1,800-point k-mesh for the density of states, spin-polarised): 4.7 min on 16 vCPUs (AMD EPYC)."]}}